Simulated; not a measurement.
{"formula": "HfTaNiP", "space_group": "P2_1/m", "property": "orbital make-up of the electronic states", "method": {"name": "r²SCAN, with Löwdin's projections of the states", "program": "our DFT code", "known_error": "In our tests on 61 crystals, our DFT code and VASP agreed within 0.05 eV on a centre and 1 point on a share nine times in ten, but another choice of orbitals often changes a share by 10 to 60% of itself, and typically moves a centre by 0.1 eV, or by 0.3 for an early metal's d and 0.7 for a metal's p."}, "notes": ["Our DFT code projects the states on free atoms' orbitals, made orthogonal by Löwdin's method, and our own script averages over energy, so counts and shares are approximate.", "A shell's centre is the mean energy of the middle 80% of its filled states, over all its element's atoms, and its marks are the means around their 10% and 90% points. Its count includes its share of the bonds, so a formally empty shell has one too.", "Energies are from the Fermi level, and states are counted down to −12 eV, or −17 for Hf 5d, Ta 5d and P 3p. A shell may have gaps between its marks, so its centre is a mean and needn't be a level. Weight in a distant band can pull a mark far out, and the centre too.", "Densities of states are of both spins, and are converged to about 5%, except beside narrow peaks and in dips. Those at the Fermi level are averaged over about 0.1 eV, so beside a steep edge they take in its tail.", "The rest of the states lies in shells that aren't named, such as most elements' outer s, or in no orbital, as between the atoms. Most metals' empty p shells aren't projected on, so their neighbours' counts and shares take in part of that weight.", "These states are calculated without spin–orbit coupling, which would split Hf 5d and Ta 5d."], "values": {"filled_shells": {"Hf 5d": {"electrons_per_atom": 3.2, "centre_eV": -2.59, "lower_mark_eV": -7.3, "upper_mark_eV": -0.5}, "Ta 5d": {"electrons_per_atom": 4.1, "centre_eV": -2.55, "lower_mark_eV": -6.1, "upper_mark_eV": -0.4}, "Ni 3d": {"electrons_per_atom": 8.7, "centre_eV": -2.65, "lower_mark_eV": -4.3, "upper_mark_eV": -1.1}, "P 3p": {"electrons_per_atom": 3.7, "centre_eV": -4.98, "lower_mark_eV": -7.0, "upper_mark_eV": -1.7}}, "states_at_the_fermi_level_per_eV_per_atom": 0.63, "mean_states_per_eV_per_atom_in_ranges_from_the_fermi_level": {"−1.5 to 0 eV": 0.76, "−0.3 to 0 eV": 0.66, "0 to 0.3 eV": 0.52, "0 to 1.5 eV": 0.4}, "shares_at_the_fermi_level_percent": {"Ta 5d": 37, "Hf 5d": 28, "Ni 3d": 24, "P 3p": 3, "the rest": 8}, "states_at_the_fermi_level_per_eV_per_atom_of_its_element": {"Hf 5d": 0.71, "Ta 5d": 0.93, "Ni 3d": 0.6, "P 3p": 0.087}}, "structure": {"cell": {"a": 5.093, "b": 3.517, "c": 7.192, "beta": 110.31}, "sites": [["Hf", "2e", 0.2025, 0.25, 0.4197], ["Ta", "2e", 0.1968, 0.25, 0.9277], ["Ni", "2e", 0.6382, 0.25, 0.7952], ["P", "2e", 0.6447, 0.25, 0.2795]], "relaxed_in": "r²SCAN", "starting_structure": "a calculated one, made by putting other elements into a structure from the Materials Project or the Crystallography Open Database and relaxing it with the learned potential PET-OMat"}, "ground_state": {"method": "r²SCAN", "program": "our DFT code", "energy_above_hull_meV_per_atom": 43, "magnetic_order": "none"}, "notes_on_the_results": {"notes": ["Within 1.5 eV of the Fermi level the density of states, per eV and atom and averaged over about 0.1 eV, is highest (0.97) at −1.15 eV. Within 1.5 eV of the Fermi level it is lowest (0.28) at +1.25 eV."]}, "run_times": {"this_property": ["Our DFT code, r²SCAN single point with density of states (8 atoms, 480 k-points, 2,660-point k-mesh for the density of states): 32 s on 16 vCPUs (AMD EPYC)."]}}